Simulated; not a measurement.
{"formula": "La3SbTe2", "space_group": "P-3m1", "property": "Bader charges", "method": {"name": "r²SCAN+rVV10, with Bader's analysis of the density", "program": "our DFT code", "known_error": "In our tests on over 100 crystals, our DFT code's and VASP's mean charges of an element differed by 0.01 e in the median, and by about 0.3 e at most, in perchlorates, where our DFT code's match a calculation with all the electrons."}, "notes": ["A Bader charge is not an oxidation state: in a salt it's usually smaller, and in an alloy it also counts how the atoms share the space.", "Our own script averages the atoms' charges, and gives any maximum of the density on a bond between two like atoms of a non-metal or metalloid to those atoms.", "Electrons between the atoms, as in an electride, count as an atom's unless the density has a maximum there.", "The values leave out spin–orbit coupling."], "caution": "The crystal's structure or ground state is in some doubt; see the notes after the results.", "structure": {"cell": {"a": 4.585, "c": 11.237}, "sites": [["La", "1a", 0, 0, 0], ["La", "2d", "1/3", "2/3", 0.3378], ["Sb", "1b", 0, 0, 0.5], ["Te", "2d", "1/3", "2/3", 0.8334]], "relaxed_in": "r²SCAN+rVV10", "starting_structure": "a calculated one from the Open Quantum Materials Database"}, "values": {"mean_charges_e": {"La": 1.53, "Sb": -1.7, "Te": -1.45}, "mean_basin_volumes_Å3": {"La": 24.7, "Sb": 43.9, "Te": 43.3}}, "ground_state": {"method": "r²SCAN+rVV10", "program": "our DFT code", "energy_above_hull_meV_per_atom": 7, "magnetic_order": "none"}, "notes_on_the_results": {"notes": ["The remaining notes are on the crystal's structure and ground state.", "The crystal lies 7 meV per atom above another structure of this formula, one from Alexandria in space group Immm."]}, "run_times": {"this_property": ["Our DFT code, r²SCAN+rVV10 single point with Bader charges (6 atoms, 605 k-points): 32 s on 4 vCPUs (Intel Xeon)."]}}